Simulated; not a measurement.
{"formula": "AgZr2TeO8", "space_group": "C2/m", "property": "magnetic ground state among collinear orders", "method": {"name": "r²SCAN", "program": "dft", "known_error": "On insulators without a U in our tests, it told rightly whether a magnet has a net moment or is an antiferromagnet in 124 of 135, missed measured ordered moments by 0.4 μB on average, and gave an order to 9 of 22 that really have none. Its competing phases and elements may have used one too. Put on one zero, their energies agreed within 0.13 meV per atom in nine of ten, but about one magnetic run in fifty ended in another state."}, "notes": ["The moments are spins alone, and a site's is that within a sphere whose radius is about 0.4 of its atom's shortest bond.", "A label such as O1 counts that element's sites, in the structure's order.", "The values with spin–orbit coupling rest on a further run, with no atom moved and the spins started along c. All the others leave it out."], "caution": "Some of these results are doubtful; see the notes after them.", "values": {"magnetic_order": "antiferromagnetic", "kind_of_order_is_decided_in_this_method": true, "net_moment_μB_per_formula_unit": 0.0, "site_moments_μB": {"Ag": [0.44, -0.44], "O1": [0.09, -0.09], "O3": [0.07, -0.07]}, "with_spin_orbit": {"sizes_of_spin_moments_μB": {"Ag": 0.44}}, "without_it_on_the_same_k_points": {"sizes_of_spin_moments_μB": {"Ag": 0.44}}, "list_of_orders": [{"order": "spins opposed in half of the Ag–Ag pairs at 4.76 Å and none at 6.65 Å", "energy_meV_per_magnetic_atom": -46}, {"order": "the ground state's order (spins opposed in half of the Ag–Ag pairs at 4.76 Å and all at 6.65 Å)", "energy_meV_per_magnetic_atom": -45}, {"order": "spins opposed in none of the Ag–Ag pairs at 4.76 Å and all at 6.65 Å", "energy_meV_per_magnetic_atom": -2.3}, {"order": "spins opposed in all of the Ag–Ag pairs at 4.76 Å and all at 6.65 Å", "energy_meV_per_magnetic_atom": -2.1}, {"order": "parallel spins", "energy_meV_per_magnetic_atom": 0}]}, "structure": {"cell": {"a": 6.75, "b": 6.682, "c": 6.663, "beta": 91.51}, "sites": [["Ag", "2a", 0, 0, 0], ["Zr", "4i", 0.4961, 0, 0.2448], ["Te", "2c", 0, 0, 0.5], ["O", "4g", 0, 0.3131, 0], ["O", "4h", 0, 0.2904, 0.5], ["O", "4i", 0.1881, 0, 0.2861], ["O", "4i", 0.2029, 0, 0.7029]], "relaxed_in": "r²SCAN", "starting_structure": "a calculated one from the Alexandria database"}, "ground_state": {"method": "r²SCAN", "program": "dft", "energy_above_hull_meV_per_atom": 38}, "notes_on_the_results": {"notes": ["By their coarse meshes of k-points, the list's energies can be several meV off.", "Spins are opposed in half of the Ag–Ag pairs at 4.75 Å and in all at 6.66 Å. The spins form alternating (1 1 −1) layers, 3.9 Å apart.", "This is the lowest state found from seven collinear starts. The list's distances and energies, per Ag, are from rougher runs with fewer k-points, on the structure relaxed from parallel spins. With the two compared states relaxed and with the full k-points, this state lies 47 meV per Ag below parallel spins. The order that is lowest in the list has no final run to set against this one, so the pattern of the opposed spins is in doubt. The list leaves out further states, from +0.3 up.", "Without a U, the gap in r²SCAN of a compound with moments on an open d shell can be several times too narrow."]}}